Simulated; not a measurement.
{"formula": "InSe", "space_group": "Pnnm", "property": "surface energy and band edges", "of": {"face": "(0 1 0)", "termination": "Se, with In at 0.36 Å beneath it as cut"}, "method": {"name": "r²SCAN+rVV10 on a slab, with HSE06 for the band edges that are marked so", "program": "dft", "known_error": "In our tests on ten faces, ionisation energies were on average 0.4 eV off in HSE06 and 0.8 in r²SCAN, and up to 1.1 and 1.7 too low (MgO), and seven faces' affinities 0.3 and 0.4 eV off on average, and up to 0.9 and 1.2; the surface energy is untested."}, "notes": ["The cut breaks 10.5 In–Se (2.64 Å) bonds per nm², for the two new faces together.", "The slab is bare and stoichiometric. A learned potential (PET-OMat) chose its cut and starting positions, from which r²SCAN+rVV10 relaxed it, with its middle held. A reconstruction may have been missed."], "caution": "The crystal's structure or ground state is in some doubt; see the notes after the results.", "values": {"surface_energy_J_per_m2": 0.67, "ionisation_energy_eV": 6.14, "electron_affinity_eV": 5.26, "ionisation_energy_hse06_eV": 6.32, "electron_affinity_hse06_eV": 5.15, "gap_at_face_eV": 0.88, "tensile_surface_stress_averaged_over_directions_N_per_m": 0.8, "outer_atoms_move_out_from_slab_middle_A": {"Se": 0.55}}, "measured": ["Measured on InSe (layered, R3m): electron affinity 4.45 eV (few layers)."], "structure": {"cell": {"a": 4.604, "b": 11.074, "c": 4.125}, "sites": [["In", "4g", 0.114, 0.1176, 0], ["Se", "4g", 0.016, 0.6497, 0]], "relaxed_in": "r²SCAN+rVV10", "starting_structure": "a calculated one from the Alexandria database", "slab": {"atoms": 24, "thickness_A": 33.2, "surface_cell": {"a": 4.13, "b": 4.6, "gamma": 90.0}}}, "ground_state": {"method": "r²SCAN+rVV10", "program": "dft", "energy_above_hull_meV_per_atom": 16, "magnetic_order": "none"}, "notes_on_the_results": {"notes": ["The remaining notes are on the crystal's structure and ground state.", "The crystal lies 16 meV per atom above another structure of this formula, one from the Materials Project in space group R3m.", "At its size, the gap in r²SCAN+rVV10 is typically 20 to 40% too narrow, by our tests, and can be under half the real one."]}, "run_times": {"this_property": ["The learned potential PET-OMat, first guess at the structure, which DFT may not use (8 atoms): 8 s on 4 vCPUs (AMD EPYC).", "The learned potential PET-OMat, screening and relaxations of candidate slabs, 3 runs (at most 128 atoms): from 33 s (1 face) to 4.8 min (13 faces) on 16 vCPUs (AMD EPYC), summing to 6.7 min.", "r²SCAN+rVV10 relaxation in a fixed cell, 8 runs (cell with vacuum): from 15 s (16 atoms, 16 k-points, 6 steps) to 63 s (40 atoms, 8 k-points, 7 steps) on 16 vCPUs, summing to 4.8 min.", "r²SCAN+rVV10 single point, 11 runs: from 8 s (8 atoms, 75 k-points) to 72 s (24 atoms, 25 k-points, cell with vacuum) on 4 vCPUs (Intel Xeon), summing to 6.2 min.", "r²SCAN+rVV10 single point, 5 runs (cell with vacuum): from 11 s (24 atoms, 10 k-points) to 27 s (40 atoms, 21 k-points) on 16 vCPUs (AMD EPYC), summing to 95 s.", "r²SCAN+rVV10 single point with band energies, 4 runs (cell with vacuum): from 29 s (24 atoms, 25 k-points, bands at 33 k-points) to 2.4 min (40 atoms, 21 k-points, bands at 21 k-points) on 16 vCPUs, summing to 6.2 min.", "r²SCAN+rVV10 single point with band energies, 2 runs (8 atoms, bands at 1 k-point): 9 s (36 k-points) and 11 s (72 k-points) on 4 vCPUs (Intel Xeon).", "HSE06 single point with band energies (8 atoms, 72 k-points, bands at 7 k-points): 22 s on 16 vCPUs (Intel Xeon).", "HSE06 single point, 3 runs (cell with vacuum): from 13 s (16 atoms, 9 k-points) to 85 s (24 atoms, 8 k-points) on 16 vCPUs, summing to 3.0 min.", "Together these used 6.5 vCPU-hours.", "These runs were for 4 cuts of its faces together."]}}